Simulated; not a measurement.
{"formula": "Ca2ScSbO6", "space_group": "P2_1/c", "property": "Raman spectrum", "method": {"name": "harmonic modes at Γ, from force constants, Born charges and Raman tensors by perturbation theory in r²SCAN, with Placzek's formula for a powder's areas at 532 nm and 300 K, off resonance", "program": "The DFT code, with our own scripts for the modes, their symmetries and their areas", "known_error": "In our tests on 40 insulators, half of 110 measured Raman lines were met within 1.4%, and nine in ten within 7%; the line of largest area was the one that is measured strongest in 8 of 10 crystals (whose spectra we took from memory), and no efficiency was set against a measured one."}, "notes": ["Strongest means of largest area. Widths aren't calculated, and a narrow line may stand taller.", "Only a few kinds of bond are examined in naming a mode's motion, so it may also stretch others.", "The values leave out spin–orbit coupling.", "The remaining notes are on the crystal's structure and ground state.", "The gap in r²SCAN is typically 20 to 30% too narrow, by our tests."], "values": {"lines_allowed_by_symmetry": 24, "strongest_line_cm-1": 750, "strongest_line_percent_of_area": 29, "strongest_line_efficiency_1e-9_per_cm_per_sr": 89, "total_efficiency_1e-9_per_cm_per_sr": 300, "lines": [{"frequency_cm-1": 154, "symmetry": "Ag", "area_percent_of_strongest": "<1", "kinetic_energy_and_motion": "O 76%, Ca 24%"}, {"frequency_cm-1": 175, "symmetry": "Ag", "area_percent_of_strongest": 3, "kinetic_energy_and_motion": "Ca 79%, O 21%"}, {"frequency_cm-1": 180, "symmetry": "Bg", "area_percent_of_strongest": 2, "kinetic_energy_and_motion": "O 53%, Ca 47%"}, {"frequency_cm-1": 182, "symmetry": "Ag", "area_percent_of_strongest": 3, "kinetic_energy_and_motion": "Ca 91%"}, {"frequency_cm-1": 193, "symmetry": "Bg", "area_percent_of_strongest": 3, "kinetic_energy_and_motion": "Ca 56%, O 44%"}, {"frequency_cm-1": 213, "symmetry": "Bg", "area_percent_of_strongest": 14, "kinetic_energy_and_motion": "O 65%, Ca 35%"}, {"frequency_cm-1": 223, "symmetry": "Bg", "area_percent_of_strongest": 3, "kinetic_energy_and_motion": "Ca 55%, O 45%"}, {"frequency_cm-1": 242, "symmetry": "Bg", "area_percent_of_strongest": 2, "kinetic_energy_and_motion": "Ca 75%, O 25%"}, {"frequency_cm-1": 258, "symmetry": "Ag", "area_percent_of_strongest": 16, "kinetic_energy_and_motion": "Ca 76%, O 24%"}, {"frequency_cm-1": 270, "symmetry": "Ag", "area_percent_of_strongest": 14, "kinetic_energy_and_motion": "O 87%"}, {"frequency_cm-1": 313, "symmetry": "Ag", "area_percent_of_strongest": 19, "kinetic_energy_and_motion": "O 88%"}, {"frequency_cm-1": 318, "symmetry": "Bg", "area_percent_of_strongest": 2, "kinetic_energy_and_motion": "O 79%, Ca 21%"}, {"frequency_cm-1": 364, "symmetry": "Ag", "area_percent_of_strongest": 13, "kinetic_energy_and_motion": "O 95%"}, {"frequency_cm-1": 389, "symmetry": "Bg", "area_percent_of_strongest": 2, "kinetic_energy_and_motion": "O 93%"}, {"frequency_cm-1": 437, "symmetry": "Bg", "area_percent_of_strongest": 10, "kinetic_energy_and_motion": "O 99%"}, {"frequency_cm-1": 437, "symmetry": "Ag", "area_percent_of_strongest": 12, "kinetic_energy_and_motion": "O 100%"}, {"frequency_cm-1": 443, "symmetry": "Ag", "area_percent_of_strongest": 32, "kinetic_energy_and_motion": "O 100%"}, {"frequency_cm-1": 469, "symmetry": "Bg", "area_percent_of_strongest": 18, "kinetic_energy_and_motion": "O 100%"}, {"frequency_cm-1": 556, "symmetry": "Ag", "area_percent_of_strongest": 36, "kinetic_energy_and_motion": "O 100%; stretches Sb–O and Sc–O"}, {"frequency_cm-1": 559, "symmetry": "Bg", "area_percent_of_strongest": 34, "kinetic_energy_and_motion": "O 100%; stretches Sb–O"}, {"frequency_cm-1": 559, "symmetry": "Ag", "area_percent_of_strongest": 5, "kinetic_energy_and_motion": "O 100%; stretches Sb–O and Sc–O"}, {"frequency_cm-1": 711, "symmetry": "Bg", "area_percent_of_strongest": "<1", "kinetic_energy_and_motion": "O 97%; stretches Sb–O and Sc–O"}, {"frequency_cm-1": 735, "symmetry": "Bg", "area_percent_of_strongest": "<1", "kinetic_energy_and_motion": "O 100%; stretches Sb–O and Sc–O"}, {"frequency_cm-1": 750, "symmetry": "Ag", "area_percent_of_strongest": 100, "kinetic_energy_and_motion": "O 100%; stretches Sb–O and Sc–O"}], "optical_modes_by_where_symmetry_allows_them": {"Raman": "12Ag + 12Bg", "infrared": "17Au + 16Bu"}, "mean_electronic_permittivity": 3.89}, "structure": {"cell": {"a": 5.49, "b": 5.643, "c": 9.582, "beta": 124.96}, "sites": [["Ca", "4e", 0.2624, 0.05, 0.7497], ["Sc", "2a", 0, 0, 0], ["Sb", "2d", 0.5, 0, 0.5], ["O", "4e", 0.1615, 0.0329, 0.2574], ["O", "4e", 0.2583, 0.6974, 0.049], ["O", "4e", 0.3582, 0.211, 0.0519]], "relaxed_in": "r²SCAN", "starting_structure": "a calculated one from the Materials Project"}, "ground_state": {"method": "r²SCAN", "program": "dft", "energy_above_hull_meV_per_atom": 0, "magnetic_order": "none"}, "notes_on_the_results": {"notes": ["In the vibration at 750 cm⁻¹, with the largest move of an atom taken as 0.1 Å, the first-order changes of length include +0.10 Å for Sb–O (1.98 to 1.99 Å long), −0.10 to −0.09 Å for Sc–O (2.09 to 2.10 Å long) and −0.03 to +0.01 Å for Ca–O (2.34 to 2.78 Å long, and changing most at 2.36).", "For the three strongest lines, the sites with at least 15% of the kinetic energy are: O2 (34%), O1 (33%) and O3 (33%) in the Ag line at 750 cm⁻¹; O1 (64%) and O3 (27%) in the Ag line at 556 cm⁻¹; O3 (52%) and O2 (48%) in the Bg line at 559 cm⁻¹. An element's sites are numbered in the structure's order.", "A separate calculation of its harmonic spectrum, by frozen waves, found no imaginary mode at its own wavevectors."]}, "run_times": {"this_property": ["r²SCAN DFPT Γ-point phonons, permittivity and Born charges with their ground state (20 atoms, 36 k-points, further k-points of its own for the field's response): 42 s on 16 vCPUs (AMD EPYC).", "r²SCAN DFPT Raman tensors and χ⁽²⁾ with their ground state (20 atoms, 18 k-points, 48-point k-mesh for the density and further k-points of its own for the field's response): 44 s on 16 vCPUs (AMD EPYC).", "Together these used 23 vCPU-minutes."]}}